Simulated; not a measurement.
{"material": "amorphous Ta₁O₁.₅₂N₀.₆₅ on monolayer MoS₂", "family": "amorphous insulators on monolayer channels", "design": {"channel": "MoS2", "host": "Ta", "guest": null, "share": 0.5, "nitrogen": 0.3}, "what": "one periodic stack of amorphous Ta₁O₁.₅₂N₀.₆₅ and monolayer MoS₂, with two interfaces", "formula": "Mo12Ta35H8N23O57S24", "method": "A stack is periodic, with one perfect trigonal prismatic sheet of 12 formula units between the two faces of a film of the insulator. The film was melted and quenched alone by the learned potential PET-MAD, with every mass set to 25 u, and four hydrogens on each face, which extra anions balance (two H₂O in an oxide). Restraints kept it within 21 Å, the anions apart, and each hydrogen on an anion near its face. That potential, with D3's dispersion, laid the sheet on the film and set the stack's height. Then r²SCAN+rVV10 relaxed its atoms for up to about eight steps at Γ, and r²SCAN at one other k-point lined up the sheet and the film's middle by the potentials at their atoms. The insulator's edges are medians over 6 cells of the glass alone, which PET-MAD quenched and r²SCAN relaxed. They are from PBE0 with 1/ε∞ of exact exchange, in one snapshot of PET-MAD's zero-point and 300 K vibrations. The sheet is cut from the 2H crystal, as r²SCAN+rVV10 relaxes that. Its edges are the free sheet's in HSE06, each moved as spin–orbit coupling moves r²SCAN's. The code is our DFT code, but for the crystal, the spin–orbit shifts and the glass's ε∞, which are VASP's.", "check_against_measurements": {"summary": "This method failed its check, against 20 barriers for holes by photoemission on MoS₂ and WS₂ of one or more layers. A change of insulator was 1.31 eV off (root mean square), where 0.5 was allowed and predicting no change gives 1.28. The values were 1.0 eV off, and the worst, one each of TiO₂ and ZnO, 2.5 eV. Three changes of channel on silica were 0.95 eV off, against 0.57. Six conduction edges by internal photoemission were from 0.4 eV too low to 1.4 eV too high. These figures are from before hydrogen was tethered to the anions in the melt. The channel's gap, which the barrier for electrons subtracts, is unchecked, as are the density, the permittivity and the bonds.", "properties": {}}, "caveats": ["The barriers rest on the dipoles of the film's faces, which the potential and the assumed amount of hydrogen set, and the standard errors leave that out. The potential feels no long-range field, and nothing keeps a film unpolarised. So a stack's barriers are for the film's middle, between faces whose own can differ by 2 eV. An insulator that is grown on a sheet may meet it quite differently, and its screening of the sheet's gap isn't included.", "A stack has a gap if r²SCAN gives it over 0.3 eV at its one k-point. The others are averaged in, and the mean is unsound if they are the majority.", "By our own rule, a cell is partly crystallised if its cations' strongest Bragg peak is over half a perfect crystal's. Glassy ones have 0.15 to 0.4 of it, and some lie between.", "The hybrid's gaps of these glasses can miss those of real films by about 2 eV either way. Silica's is 9.9 eV against a measured 8.9 (Afanas'ev and Stesmans, 2000).", "The quick quench leaves defects in some films, such as molecules of water, or silicon with under four anions."], "this_stack": {"electron_barrier_ev": 1.135, "hole_barrier_ev": 0.592, "r2scan_gap_at_one_k_point_ev": 1.667}, "mean_of_all_stacks": {"electron_barrier_ev": 0.726, "hole_barrier_ev": 0.997, "percent_with_a_gap": 93.75}, "partly_crystallised": false, "strongest_bragg_peak_of_the_cations": 0.339, "closest_pair_across_without_hydrogen": {"atoms": "S–O", "angstrom": 2.95}, "hydrogens_on_no_anion": 0, "quench_ps": 14.1, "structure_from_learned_potential": {"lattice_angstrom": [[11.0, 0.0, 0.0], [-5.5, 9.526, 0.0], [0.0, 0.0, 26.988]], "sites_fractional": [["Mo", 0.151, 0.6533, 0.0547], ["S", 0.8183, 0.3219, 0.9988], ["S", 0.8201, 0.3229, 0.1138], ["Mo", 0.3187, 0.9877, 0.0556], ["S", 0.9843, 0.6541, 0.9977], ["S", 0.9867, 0.6553, 0.113], ["Mo", 0.153, 0.1553, 0.0561], ["S", 0.8192, 0.8219, 0.9983], ["S", 0.8198, 0.8215, 0.1133], ["Mo", 0.3192, 0.4884, 0.0556], ["S", 0.9862, 0.1541, 0.9986], ["S", 0.9863, 0.1553, 0.1136], ["Mo", 0.4858, 0.8212, 0.0552], ["S", 0.1527, 0.4873, 0.9979], ["S", 0.1529, 0.4893, 0.1129], ["Mo", 0.486, 0.3228, 0.0561], ["S", 0.1524, 0.9883, 0.9982], ["S", 0.1521, 0.9873, 0.1134], ["Mo", 0.6529, 0.6551, 0.0558], ["S", 0.3196, 0.3218, 0.9984], ["S", 0.3194, 0.3231, 0.1136], ["Mo", 0.82, 0.9882, 0.056], ["S", 0.4865, 0.6548, 0.9979], ["S", 0.4859, 0.6553, 0.1131], ["Mo", 0.6533, 0.1559, 0.0565], ["S", 0.3193, 0.8218, 0.9974], ["S", 0.3165, 0.8185, 0.1118], ["Mo", 0.8193, 0.4885, 0.056], ["S", 0.4868, 0.1562, 0.9988], ["S", 0.4848, 0.1554, 0.1138], ["Mo", 0.9854, 0.8208, 0.0556], ["S", 0.6526, 0.4883, 0.9984], ["S", 0.6528, 0.4892, 0.1136], ["Mo", 0.986, 0.3217, 0.0559], ["S", 0.6541, 0.9901, 0.9985], ["S", 0.6525, 0.9878, 0.1134], ["Ta", 0.1302, 0.7349, 0.4116], ["O", 0.9234, 0.5525, 0.5524], ["N", 0.7917, 0.687, 0.6793], ["Ta", 0.8811, 0.2883, 0.8312], ["O", 0.7034, 0.4578, 0.4803], ["Ta", 0.4476, 0.7657, 0.4776], ["Ta", 0.8563, 0.8715, 0.5486], ["O", 0.1686, 0.6326, 0.3658], ["O", 0.4247, 0.3037, 0.3379], ["O", 0.1845, 0.5917, 0.2685], ["O", 0.4068, 0.1731, 0.6396], ["Ta", 0.2579, 0.222, 0.2997], ["O", 0.589, 0.5922, 0.7809], ["Ta", 0.0975, 0.2577, 0.5665], ["O", 0.2321, 0.941, 0.5081], ["N", 0.4595, 0.9247, 0.6513], ["O", 0.4498, 0.0766, 0.8166], ["O", 0.9838, 0.366, 0.3226], ["O", 0.4532, 0.1364, 0.4127], ["N", 0.6592, 0.573, 0.3943], ["O", 0.6996, 0.6704, 0.308], ["O", 0.7076, 0.4414, 0.7457], ["Ta", 0.8669, 0.4527, 0.4885], ["O", 0.991, 0.6933, 0.7315], ["O", 0.6875, 0.0534, 0.592], ["N", 0.7917, 0.1052, 0.6937], ["Ta", 0.7852, 0.99, 0.7473], ["Ta", 0.0988, 0.7632, 0.5373], ["N", 0.0418, 0.653, 0.4731], ["O", 0.7169, 0.8139, 0.5951], ["O", 0.169, 0.9241, 0.4062], ["O", 0.8343, 0.1079, 0.8033], ["N", 0.5768, 0.2328, 0.264], ["Ta", 0.6256, 0.669, 0.6452], ["O", 0.3231, 0.8634, 0.736], ["O", 0.3271, 0.8301, 0.4396], ["O", 0.0063, 0.0611, 0.5568], ["O", 0.549, 0.1707, 0.5116], ["Ta", 0.2453, 0.3947, 0.4529], ["N", 0.1192, 0.3452, 0.5055], ["O", 0.8261, 0.8401, 0.768], ["Ta", 0.5829, 0.2691, 0.7724], ["N", 0.9438, 0.3006, 0.893], ["O", 0.5022, 0.5085, 0.6907], ["N", 0.2119, 0.7182, 0.5759], ["O", 0.2065, 0.1972, 0.441], ["N", 0.0086, 0.4533, 0.7935], ["Ta", 0.9767, 0.7271, 0.6518], ["N", 0.968, 0.796, 0.5809], ["O", 0.9872, 0.5646, 0.6442], ["O", 0.4496, 0.6793, 0.5401], ["O", 0.1835, 0.7714, 0.8249], ["N", 0.3628, 0.0286, 0.3117], ["Ta", 0.279, 0.9541, 0.7942], ["O", 0.5805, 0.9123, 0.7633], ["Ta", 0.5156, 0.1854, 0.3439], ["Ta", 0.6761, 0.0905, 0.5251], ["O", 0.6466, 0.814, 0.6969], ["Ta", 0.4058, 0.4693, 0.7548], ["O", 0.4186, 0.9362, 0.2099], ["Ta", 0.1971, 0.4995, 0.3277], ["O", 0.4447, 0.6838, 0.6429], ["O", 0.2296, 0.3713, 0.2857], ["N", 0.593, 0.0005, 0.4524], ["O", 0.1787, 0.3895, 0.3875], ["O", 0.7823, 0.7299, 0.5003], ["O", 0.7213, 0.3831, 0.3513], ["Ta", 0.628, 0.5796, 0.4622], ["Ta", 0.4634, 0.7998, 0.7118], ["O", 0.9521, 0.6853, 0.3748], ["N", 0.2732, 0.3183, 0.5946], ["O", 0.6886, 0.8903, 0.3603], ["O", 0.0046, 0.0896, 0.7374], ["N", 0.1593, 0.032, 0.8161], ["N", 0.1021, 0.0937, 0.336], ["O", 0.4372, 0.4516, 0.4725], ["N", 0.6999, 0.2869, 0.831], ["N", 0.2262, 0.3508, 0.7928], ["O", 0.6616, 0.1354, 0.3485], ["O", 0.007, 0.3166, 0.6125], ["Ta", 0.6615, 0.1225, 0.6568], ["Ta", 0.7747, 0.6543, 0.756], ["O", 0.565, 0.5006, 0.6058], ["O", 0.2781, 0.0669, 0.736], ["Ta", 0.4026, 0.7847, 0.5875], ["O", 0.4067, 0.6116, 0.3414], ["O", 0.3634, 0.6177, 0.7416], ["O", 0.8868, 0.5748, 0.2782], ["Ta", 0.8418, 0.2827, 0.3682], ["O", 0.9104, 0.941, 0.4283], ["O", 0.4406, 0.3139, 0.7818], ["O", 0.5554, 0.1494, 0.7162], ["Ta", 0.4074, 0.0794, 0.2453], ["Ta", 0.7942, 0.5786, 0.3372], ["O", 0.7763, 0.9822, 0.5051], ["N", 0.8298, 0.2924, 0.529], ["O", 0.8705, 0.152, 0.4041], ["Ta", 0.4063, 0.3442, 0.6401], ["Ta", 0.0915, 0.0422, 0.4026], ["N", 0.4649, 0.9155, 0.5313], ["Ta", 0.1787, 0.1688, 0.762], ["Ta", 0.0206, 0.6269, 0.792], ["Ta", 0.8971, 0.4025, 0.5995], ["N", 0.1565, 0.8876, 0.6575], ["Ta", 0.7382, 0.9648, 0.4284], ["Ta", 0.593, 0.6931, 0.361], ["O", 0.897, 0.4043, 0.4234], ["N", 0.5913, 0.7438, 0.4401], ["O", 0.8635, 0.6292, 0.8165], ["Ta", 0.416, 0.0279, 0.4717], ["Ta", 0.3374, 0.9999, 0.6775], ["O", 0.2778, 0.1501, 0.2368], ["O", 0.2996, 0.5924, 0.4554], ["N", 0.7307, 0.3084, 0.6322], ["O", 0.2915, 0.2985, 0.7039], ["H", 0.9754, 0.5813, 0.2697], ["H", 0.6715, 0.3113, 0.2529], ["H", 0.4905, 0.9268, 0.193], ["H", 0.194, 0.5664, 0.2352], ["H", 0.1564, 0.3871, 0.7938], ["H", 0.9923, 0.318, 0.9257], ["H", 0.6393, 0.2275, 0.8599], ["H", 0.1077, 0.0167, 0.8485]]}, "structure_after_r2scan": {"lattice_angstrom": [[11.0, 0.0, 0.0], [-5.5, 9.526, 0.0], [0.0, 0.0, 26.988]], "sites_fractional": [["Mo", 0.0952, 0.613, 0.0683], ["S", 0.762, 0.2797, 0.0113], ["S", 0.7637, 0.2806, 0.1271], ["Mo", 0.262, 0.946, 0.0694], ["S", 0.928, 0.6129, 0.0108], ["S", 0.9296, 0.6133, 0.1267], ["Mo", 0.0965, 0.1139, 0.0692], ["S", 0.7629, 0.7799, 0.011], ["S", 0.7632, 0.7804, 0.1268], ["Mo", 0.2628, 0.447, 0.0688], ["S", 0.9302, 0.1136, 0.011], ["S", 0.9297, 0.1134, 0.1269], ["Mo", 0.4288, 0.7799, 0.0687], ["S", 0.0958, 0.4462, 0.0109], ["S", 0.096, 0.4472, 0.1266], ["Mo", 0.4292, 0.2812, 0.0696], ["S", 0.0965, 0.947, 0.0113], ["S", 0.0954, 0.9464, 0.1271], ["Mo", 0.5962, 0.6138, 0.0691], ["S", 0.2632, 0.2803, 0.0112], ["S", 0.2621, 0.2815, 0.127], ["Mo", 0.7637, 0.9468, 0.0687], ["S", 0.4297, 0.6137, 0.011], ["S", 0.429, 0.6137, 0.1268], ["Mo", 0.5967, 0.1138, 0.0695], ["S", 0.2624, 0.7807, 0.0107], ["S", 0.2602, 0.7772, 0.1262], ["Mo", 0.7623, 0.4466, 0.0691], ["S", 0.4295, 0.1139, 0.012], ["S", 0.4293, 0.1143, 0.1272], ["Mo", 0.9294, 0.78, 0.069], ["S", 0.5955, 0.4466, 0.0114], ["S", 0.5964, 0.4479, 0.1273], ["Mo", 0.9291, 0.2797, 0.0689], ["S", 0.5964, 0.9476, 0.0111], ["S", 0.5973, 0.9458, 0.1263], ["Ta", 0.1562, 0.7459, 0.4073], ["O", 0.9524, 0.5634, 0.5477], ["N", 0.8031, 0.6981, 0.676], ["Ta", 0.8812, 0.296, 0.8275], ["O", 0.7322, 0.4737, 0.4764], ["Ta", 0.4714, 0.7765, 0.4729], ["Ta", 0.8793, 0.886, 0.5455], ["O", 0.1921, 0.6401, 0.3624], ["O", 0.4577, 0.3305, 0.3341], ["O", 0.2126, 0.6027, 0.2648], ["O", 0.42, 0.1798, 0.6358], ["Ta", 0.2872, 0.228, 0.2971], ["O", 0.5934, 0.6059, 0.7745], ["Ta", 0.1168, 0.2704, 0.5629], ["O", 0.2437, 0.9491, 0.5023], ["N", 0.4632, 0.9358, 0.6514], ["O", 0.4549, 0.092, 0.8184], ["O", 0.0117, 0.3769, 0.3178], ["O", 0.4853, 0.1543, 0.4059], ["N", 0.692, 0.5933, 0.3904], ["O", 0.7258, 0.6838, 0.3035], ["O", 0.7, 0.4484, 0.7411], ["Ta", 0.8933, 0.4636, 0.4837], ["O", 0.9946, 0.6921, 0.7288], ["O", 0.6572, 0.0352, 0.587], ["N", 0.802, 0.1104, 0.6848], ["Ta", 0.7973, 0.9999, 0.7409], ["Ta", 0.1202, 0.7731, 0.5347], ["N", 0.0713, 0.661, 0.4691], ["O", 0.7444, 0.8353, 0.5931], ["O", 0.2043, 0.9422, 0.4043], ["O", 0.8441, 0.1232, 0.795], ["N", 0.5968, 0.244, 0.2549], ["Ta", 0.6397, 0.6833, 0.64], ["O", 0.3334, 0.8772, 0.7352], ["O", 0.3565, 0.844, 0.4319], ["O", 0.0309, 0.0745, 0.5531], ["O", 0.5602, 0.18, 0.5053], ["Ta", 0.2704, 0.4069, 0.4504], ["N", 0.1371, 0.3553, 0.5011], ["O", 0.8356, 0.8509, 0.7647], ["Ta", 0.578, 0.2763, 0.7698], ["N", 0.9245, 0.297, 0.8913], ["O", 0.5084, 0.5231, 0.6839], ["N", 0.2446, 0.7505, 0.5754], ["O", 0.2409, 0.2131, 0.4398], ["N", 0.0151, 0.4652, 0.7931], ["Ta", 0.9863, 0.7371, 0.6493], ["N", 0.9874, 0.8048, 0.578], ["O", 0.9987, 0.5745, 0.6407], ["O", 0.4841, 0.7103, 0.5375], ["O", 0.1883, 0.7839, 0.825], ["N", 0.377, 0.0634, 0.3075], ["Ta", 0.2892, 0.9634, 0.7931], ["O", 0.5929, 0.9257, 0.7585], ["Ta", 0.5436, 0.2099, 0.3384], ["Ta", 0.6871, 0.1014, 0.5193], ["O", 0.657, 0.8212, 0.6945], ["Ta", 0.4105, 0.4784, 0.7484], ["O", 0.4164, 0.9241, 0.2165], ["Ta", 0.2235, 0.5064, 0.3239], ["O", 0.4682, 0.7092, 0.6368], ["O", 0.2589, 0.3805, 0.2838], ["N", 0.6245, 0.0235, 0.4471], ["O", 0.2035, 0.4017, 0.3855], ["O", 0.8052, 0.7428, 0.4977], ["O", 0.7487, 0.4014, 0.3439], ["Ta", 0.6558, 0.5943, 0.4582], ["Ta", 0.4742, 0.8107, 0.708], ["O", 0.9817, 0.7051, 0.3717], ["N", 0.295, 0.3332, 0.5899], ["O", 0.7181, 0.9063, 0.357], ["O", 0.0137, 0.0949, 0.728], ["N", 0.157, 0.0335, 0.8074], ["N", 0.1322, 0.1085, 0.3361], ["O", 0.4647, 0.4682, 0.469], ["N", 0.7055, 0.3046, 0.8258], ["N", 0.2221, 0.357, 0.783], ["O", 0.6871, 0.1533, 0.3396], ["O", 0.0272, 0.3314, 0.6085], ["Ta", 0.666, 0.1314, 0.6541], ["Ta", 0.7799, 0.6622, 0.7525], ["O", 0.5868, 0.5158, 0.6014], ["O", 0.3162, 0.0984, 0.7366], ["Ta", 0.4404, 0.8265, 0.5832], ["O", 0.4326, 0.6243, 0.3384], ["O", 0.3672, 0.6272, 0.7359], ["O", 0.927, 0.6003, 0.2753], ["Ta", 0.8663, 0.2918, 0.3624], ["O", 0.9413, 0.9615, 0.4299], ["O", 0.4429, 0.3318, 0.7824], ["O", 0.5748, 0.1644, 0.7138], ["Ta", 0.4233, 0.0911, 0.2397], ["Ta", 0.8248, 0.5978, 0.3322], ["O", 0.7914, 0.9918, 0.5035], ["N", 0.8448, 0.2994, 0.5254], ["O", 0.898, 0.1629, 0.3971], ["Ta", 0.428, 0.3566, 0.6349], ["Ta", 0.1221, 0.0566, 0.4027], ["N", 0.4721, 0.9266, 0.5192], ["Ta", 0.1857, 0.1772, 0.7549], ["Ta", 0.0262, 0.6382, 0.7914], ["Ta", 0.9137, 0.4131, 0.5966], ["N", 0.156, 0.906, 0.6623], ["Ta", 0.7654, 0.9786, 0.4253], ["Ta", 0.6204, 0.7089, 0.3566], ["O", 0.9137, 0.4109, 0.4183], ["N", 0.6177, 0.7582, 0.4351], ["O", 0.8634, 0.6359, 0.8133], ["Ta", 0.4275, 0.0369, 0.4645], ["Ta", 0.3421, 0.0113, 0.677], ["O", 0.2936, 0.1616, 0.231], ["O", 0.32, 0.6039, 0.4544], ["N", 0.7413, 0.3143, 0.6262], ["O", 0.309, 0.3085, 0.6986], ["H", 0.0134, 0.6004, 0.2679], ["H", 0.6958, 0.3144, 0.2445], ["H", 0.4872, 0.9017, 0.207], ["H", 0.2171, 0.5736, 0.2316], ["H", 0.1521, 0.3937, 0.7821], ["H", 0.976, 0.3198, 0.9239], ["H", 0.6507, 0.2721, 0.8581], ["H", 0.0736, 0.992, 0.8308]]}, "definitions": "The barrier for holes is the channel's valence edge less the insulator's, and that for electrons is the insulator's conduction edge less the channel's. By our own rule, the glass's valence edge passes over one filled level for every 20 anions, which in oxides usually puts it 0.2 to 0.7 eV under the highest, and with nitrogen can put it further. Its conduction edge passes over up to as many empty levels that are spread over fewer than ten atoms.", "run_times": ["r²SCAN and HSE06 on the channel in our DFT code, 2 runs (3 to 12 atoms): 8 to 30 s each on 16 vCPUs (AMD EPYC, Intel Xeon).", "melt, quench and vibrations of the glass with PET-MAD, 6 runs (98 atoms): 1,614 to 2,679 s each on 4 vCPUs (AMD EPYC).", "r²SCAN relaxation of the glass in our DFT code, 6 runs (98 atoms): 198 to 735 s each on 16 vCPUs (AMD EPYC, Intel Xeon).", "levels of the glass in our DFT code, once with HSE06 and twice with dielectric-dependent PBE0, 6 runs (98 atoms): 195 to 745 s each on 16 vCPUs (AMD EPYC, Intel Xeon).", "melt and quench of the film with PET-MAD, 16 runs (123 atoms): 758 to 1,588 s each on 4 vCPUs (AMD EPYC, Intel Xeon).", "relaxation of the sheet on the film with PET-MAD and D3, 16 runs (159 atoms): 485 to 645 s each on 4 vCPUs (AMD EPYC).", "r²SCAN+rVV10 relaxation of the stack in our DFT code, 16 runs (159 atoms): 63 to 234 s each on 16 vCPUs (AMD EPYC, Intel Xeon)."]}